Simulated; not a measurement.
{"formula": "Ba3Zn3Ge2", "space_group": "Cmcm", "property": "Bader charges", "method": {"name": "r²SCAN, with Bader's analysis of the density", "program": "our DFT code", "known_error": "In our tests on over 100 crystals, our DFT code's and VASP's mean charges of an element differed by 0.01 e in the median, and by about 0.3 e at most, in perchlorates, where our DFT code's match a calculation with all the electrons."}, "notes": ["Sites are numbered by element in the order of the structure's list, and are given only where an element's atoms differ by 0.05 e or more.", "A Bader charge is not an oxidation state: in a salt it's usually smaller, and in an alloy it also counts how the atoms share the space.", "Our own script averages the atoms' charges, and gives any maximum of the density on a bond between two like atoms of a non-metal or metalloid to those atoms.", "Electrons between the atoms, as in an electride, count as an atom's unless the density has a maximum there."], "structure": {"cell": {"a": 4.404, "b": 12.559, "c": 17.175}, "sites": [["Ba", "4c", 0, 0.0492, 0.25], ["Ba", "8f", 0, 0.3466, 0.0908], ["Zn", "4c", 0, 0.7575, 0.25], ["Zn", "8f", 0, 0.0697, 0.0563], ["Ge", "8f", 0, 0.3637, 0.6128]], "relaxed_in": "r²SCAN", "starting_structure": "a calculated one from the Alexandria database"}, "values": {"mean_charges_e": {"Ba": 1.2, "Zn": -0.38, "Ge": -1.23}, "charges_of_unlike_sites_e": {"Ba1": 1.16, "Ba2": 1.22, "Zn1": -0.65, "Zn2": -0.25}, "mean_basin_volumes_Å3": {"Ba": 30.4, "Zn": 26.8, "Ge": 32.8}}, "ground_state": {"method": "r²SCAN", "program": "our DFT code", "energy_above_hull_meV_per_atom": 73, "magnetic_order": "none"}, "run_times": {"this_property": ["Our DFT code, r²SCAN single point with Bader charges (16 atoms, 192 k-points): 26 s on 16 vCPUs (AMD EPYC)."]}}